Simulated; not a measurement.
{"fragment": "CHC", "formula": "C2H", "face": "HfSi(210)", "about": "Part of a network of reactions for the thermal atomic layer deposition of HfSi on itself. The slab was cut from the crystal at rev-vdW-DF2's lattice (a = 6.878, b = 3.778, c = 5.234 Å), and is 6.0 Å thick, with its lowest 42% of atoms held and Si outermost. In rev-vdW-DF2 it had the lowest surface energy of 39 endings of 9 low-index faces that aren't polar, each in its smallest cell, at chemical potentials midway between those of the film's equilibria with its two neighbouring solids. In rev-vdW-DF2's tests of this slab with Cl, CO and an adatom, a finer k-mesh than the energies' moved an energy of adsorption by up to 0.004 eV (0.2%), a wider cell (where the site was the same) by 0.009 eV (0.5%), and more held layers by 0.07 eV (4.1%), where the percentages are of those energies' mean size.", "method": "Plane-wave PAW DFT. rev-vdW-DF2 made the structures and vibrations, from starts that learned potentials proposed, and r²SCAN+rVV10, optB88-vdW and RPBE are single points on those structures. optB88-vdW is close kin to rev-vdW-DF2, so their agreement shows little, and RPBE has no dispersion, so it binds large fragments too weakly. A star marks what is adsorbed. Each fragment is alone in its cell on a clean face, where a film that grows is crowded and rough. Energies are electronic, with no zero-point energy unless they say so. The slab is Hf24Si24, with its lowest 20 atoms held, in a cell of 1.07 nm² by 22.5 Å, with a dipole correction. Its k-mesh is 2×2 shifted for structures and 3×3 for energies, which are extrapolated from a Gaussian smearing of 0.2 eV. Each energy had a search for lower electronic states. rev-vdW-DF2's also tested for a magnet, and the other methods have spin only where it found one. Free molecules and solids were relaxed in rev-vdW-DF2 too, in cells and meshes of their own, and each method has one cutoff for them and the slab. Atoms count as bonded within 1.22 times the sum of their covalent radii plus 0.1 Å, and hollows of different stacking aren't told apart. Wavenumbers are with the slab held still, so by the reduced mass the stretch of a bond to one of its atoms is too low, by up to about half where that atom is much the lighter.", "search": "The learned potential PET-MAD relaxed 40 starts, which were made by docking it at random sites. It then tried 16 changes to the lowest. Another learned potential relaxed 96 more starts. DFT relaxed 5 of the proposed structures.", "known_errors": ["Against 9 binding energies of H, O and small molecules on Ru, Rh and Ir, derived from measurements, the mean absolute error was 0.33 eV (29% of the mean size) in rev-vdW-DF2, 0.49 (43%) in r²SCAN+rVV10, 0.33 (29%) in optB88-vdW and 0.29 (25%) in RPBE. In rev-vdW-DF2, all of them were too strong. RPBE's error is mostly that of NH₃ and two alkanes, which it binds too weakly or not at all. In rev-vdW-DF2, 7 differences between them of over 0.2 eV (0.61 on average) were 25% off, and 100% had the right sign. So rev-vdW-DF2 missed our pass mark (0.2 eV and 25%, with differences under 50% off and 85% right in sign). Trends between faces are barely tested. No measured case had a halogen, a precursor or a large ligand, or was on Mo or a compound.", "A random 75 early fragments were searched again, about three times as hard and from another seed. In rev-vdW-DF2 that found a state over 0.1 eV lower (3% of a mean formation energy) in 6 of them, by at most 0.8 eV. The larger ones among them had had about 50 to 65 starts on PET-MAD, where later ones have 112."], "formation_energy_eV": {"reaction": "2 CH4(g) → CHC* + 3.5 H2(g)", "rev-vdW-DF2": 2.87, "r²SCAN+rVV10": 3.16, "optB88-vdW": 2.89, "RPBE": 3.58, "range": "0.71 eV, 23% of their mean size (0.29 eV without RPBE)", "signs": "agree"}, "in_rev-vdW-DF2": {"bonded": "C to 2 Hf and 1 Si (×2)", "bonds_to_the_slab_Å": {"C1–Si(s)": [1.97], "C1–Hf(s)": [2.14, 2.38], "C2–Si(s)": [1.96], "C2–Hf(s)": [2.34, 2.53]}, "own_bonds_Å": {"C1–C2": 1.42, "C2–H3": 1.1}, "bader_charge_e": -2.0, "bader_charges_e": {"C1": -1.13, "C2": -0.93, "H3": 0.07}, "work_function_eV": {"clean": 4.4, "with_it": 4.4}, "d_band_centre_of_the_bonded_atoms_when_clean_eV": 1.4, "largest_move_of_a_slab_atom_Å": 0.32, "wavenumbers_cm-1": "288 338 417 480 527 679 929 1166 2934", "poses_and_their_eV_above_it_on_the_structures_mesh": [["C to 2 Hf and 1 Si (×2)", 0.0], ["C to 2 Hf and 1 Si (×2)", 0.02], ["C to 2 Hf and 1 Si; C to 2 Hf", 0.09], ["C to 2 Hf and 1 Si; C to 1 Hf and 1 Si", 0.15]], "structure_Å": "C1 0.00 0.00 0.87; C2 -1.35 -0.42 1.02; H3 -1.83 -0.60 2.00; Hf(s) -0.51 -1.58 -0.83; Hf(s) 1.54 0.90 -0.30; Si(s) -1.24 1.17 -0.12; Hf(s) -3.44 -0.23 -0.38"}, "run_times": ["a search for a fragment's poses with the learned potential PET-MAD (51 atoms): 76 s on 16 vCPUs (Intel Xeon).", "relaxations with a learned potential, and not DFT (51 atoms): 7 s on one shared H100.", "rev-vdW-DF2 relaxation of a slab, 6 runs (48 to 51 atoms): 47 to 198 s each on 16 vCPUs (AMD EPYC, Intel Xeon).", "rev-vdW-DF2 single point on a slab, with a search for lower electronic states, 3 runs (48 to 51 atoms): 25 to 248 s each on 16 vCPUs (AMD EPYC, Intel Xeon).", "r²SCAN+rVV10 single point on a slab, with a search for lower electronic states, 2 runs (48 to 51 atoms): 90 to 278 s each on 16 vCPUs (AMD EPYC, Intel Xeon).", "optB88-vdW single point on a slab, with a search for lower electronic states, 2 runs (48 to 51 atoms): 50 to 120 s each on 16 vCPUs (AMD EPYC, Intel Xeon).", "RPBE single point on a slab, with a search for lower electronic states, 2 runs (48 to 51 atoms): 24 to 80 s each on 16 vCPUs (AMD EPYC, Intel Xeon).", "rev-vdW-DF2 force constants of an adsorbate by finite differences in the DFT code (51 atoms): 322 s on 16 vCPUs (Intel Xeon)."]}